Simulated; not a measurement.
{"formula": "HgAsP", "space_group": "R3m", "property": "Seebeck coefficient against doping and temperature", "of": {"carriers": "holes"}, "method": {"name": "Boltzmann equation at a constant relaxation time, on HSE06's bands with spin–orbit coupling, as our own script fitted them to its levels and r²SCAN's", "program": "The DFT code and BoltzTraP2 26.3.1", "known_error": "In our tests on 16 doped crystals with gaps under 1 eV in r²SCAN, it missed 66 measured coefficients by 20 μV/K in the median, and nine in ten by under 70."}, "notes": ["BoltzTraP2 interpolated the bands from 679 k-points that symmetry leaves distinct, and misses further points near the edges by about 1 meV.", "Each mass is that of one parabolic band with as many holes and the same conductivity or Seebeck coefficient. Those are of the holes alone, and count the undoped crystal's own among them.", "While one sign of carrier conducts, the coefficient depends on how the relaxation time changes with energy, and not on its length. The second set of values has scattering in proportion to the density of states, which in doped crystals missed measurements by more, nearly always falling short, and sometimes had the wrong sign.", "Doping only moves the Fermi level in the static crystal's bands, which is crude at 10²¹ per cm³. Phonon drag and polarons are left out, and whether the crystal can be so doped or so heated isn't calculated.", "The remaining notes are on the crystal's structure and ground state.", "Without spin–orbit coupling, a narrow gap in r²SCAN+rVV10 of a compound of Sb, Te, Hg or Tl can be too wide as well as too narrow."], "caution": "Some of these results are doubtful; see the notes after them.", "structure": {"cell": {"a": 3.414, "c": 22.035}, "sites": [["Hg", "3a", 0, 0, 0], ["As", "3a", 0, 0, 0.4755], ["P", "3a", 0, 0, 0.2016]], "relaxed_in": "r²SCAN+rVV10", "starting_structure": "a calculated one from the Alexandria database"}, "values": {"net_doping_per_cm3": [1e+18, 1e+19, 1e+20, 1e+21], "seebeck_coefficient_microvolt_per_K": {"300 K": [532, 334, 141, 23], "600 K": [583, 399, 203, 58], "900 K": [28, 408, 248, 100]}, "seebeck_coefficient_with_scattering_by_density_of_states_microvolt_per_K": {"300 K": [520, 322, 131, 13], "600 K": [533, 384, 188, 19], "900 K": [-154, 347, 221, 36]}, "seebeck_coefficient_by_axis_microvolt_per_K": {"a": {"300 K": [581, 382, 183, 40], "600 K": [504, 453, 256, 124], "900 K": [-458, 285, 334, 203]}, "c": {"300 K": [530, 332, 138, 20], "600 K": [590, 395, 198, 44], "900 K": [387, 425, 237, 71]}}, "conductivity_over_relaxation_time_1e18_per_ohm_m_s": {"300 K": [0.095, 0.94, 9.1, 71], "600 K": [0.089, 0.88, 8.6, 69], "900 K": [0.29, 0.86, 8.1, 67]}, "conductivity_over_relaxation_time_by_axis_1e18_per_ohm_m_s": {"a": {"300 K": [0.0068, 0.07, 0.82, 16], "600 K": [0.011, 0.097, 1.0, 18], "900 K": [0.18, 0.16, 1.3, 22]}, "c": {"300 K": [0.27, 2.7, 26, 180], "600 K": [0.25, 2.4, 24, 170], "900 K": [0.5, 2.3, 22, 160]}}, "undoped_seebeck_coefficient_microvolt_per_K": {"600 K": -214, "900 K": -163}, "undoped_seebeck_coefficient_with_scattering_by_density_of_states_microvolt_per_K": {"600 K": -474, "900 K": -271}, "undoped_seebeck_coefficient_by_axis_microvolt_per_K": {"a": {"600 K": -682, "900 K": -507}, "c": {"600 K": 381, "900 K": 265}}, "undoped_conductivity_over_relaxation_time_1e18_per_ohm_m_s": {"600 K": 0.017, "900 K": 0.3}, "undoped_conductivity_over_relaxation_time_by_axis_1e18_per_ohm_m_s": {"a": {"600 K": 0.015, "900 K": 0.25}, "c": {"600 K": 0.023, "900 K": 0.4}}, "undoped_carriers_of_each_sign_per_cm3": {"600 K": 6.8e+16, "900 K": 1.3e+18}, "fermi_level_below_the_valence_band_top_eV": {"300 K": [-0.11, -0.05, 0.03, 0.31], "600 K": [-0.25, -0.13, 0.0, 0.29], "900 K": [-0.37, -0.24, -0.05, 0.27]}, "conductivity_mass_in_electron_masses": {"300 K": [0.3, 0.3, 0.31, 0.4], "600 K": [0.32, 0.32, 0.33, 0.41], "900 K": [0.34, 0.34, 0.35, 0.42]}, "seebeck_mass_in_electron_masses": {"300 K": [1.4, 1.3, 1.2, 0.78], "600 K": [1.1, 1.1, 1.1, 0.98], "900 K": [1.1, 1.1, 1.0, 1.2]}, "highest_power_factor_over_relaxation_time_1e10_W_per_m_K2_s": {"300 K": 19, "600 K": 37, "900 K": 67}, "doping_at_that_power_factor_per_cm3": {"300 K": 7e+19, "600 K": 2e+20, "900 K": 1e+21}, "seebeck_coefficient_at_that_power_factor_microvolt_per_K": {"300 K": 169, "600 K": 168, "900 K": 100}, "gap_of_these_bands_eV": 0.7}, "ground_state": {"method": "r²SCAN+rVV10", "program": "dft", "energy_above_hull_meV_per_atom": 62, "magnetic_order": "none"}, "notes_on_the_results": {"notes": ["The bands are r²SCAN's, corrected by a fit to HSE06's own levels at 62 k-points. Near the edges the fit misses a point that is left out of it by about 2 meV, on average.", "The bands have a gap of 0.70 eV, against a gap of 0.52 eV in r²SCAN with spin–orbit coupling.", "Within 0.3 eV of their top, the valence bands have maxima at Γ (one valley).", "The undoped crystal's own electrons and holes change the coefficient by 10 μV/K or more up to 10¹⁸ per cm³ at 600 K and up to 10¹⁹ at 900 K, and the second set's often at heavier doping and lower temperature too. Those values hang on the gap, and on giving electrons and holes the same relaxation time.", "The undoped values hang on the gap, and the coefficient above all on the assumption that electrons and holes have the same relaxation time. At 600 K they hold only for a perfect crystal, since a real one's defects can outnumber so few carriers. At 300 K the gap is too wide for the sums to give them.", "The values without an axis are for grains of all orientations side by side. It can conduct under 5% as well in the plane of a and b as it does at best, so the coefficient there is of little use, and a few carriers of the other sign can set it.", "The highest power factor is sought among the dopings of 10¹⁷ to 10²¹ per cm³ that give the coefficient the carriers' own sign, and leave the Fermi level within 0.5 eV of the gap. At 900 K it is still rising at one of those limits."]}, "run_times": {"this_property": ["r²SCAN single point, 2 runs (3 atoms): 4 s (121 k-points) and 6 s (578 k-points) on 4 vCPUs (AMD EPYC).", "r²SCAN single point with band energies, 2 runs (3 atoms, 432 k-points): 7 s (bands at 67 k-points) and 9 s (bands at 181 k-points) on 4 vCPUs (AMD EPYC).", "r²SCAN+SOC single point with band energies, 6 runs (3 atoms, 338 k-points): from 12 s (bands at 37 k-points) to 32 s (bands at 111 k-points) on 4 vCPUs (AMD EPYC), summing to 1.8 min.", "r²SCAN+SOC single point with band energies, 2 runs (3 atoms, 338 k-points): 21 s (bands at 221 k-points) and 21 s (bands at 256 k-points) on 16 vCPUs (AMD EPYC).", "Gaussian-process model of a hybrid's correction to the bands, 3 runs: 1 s each on 4 vCPUs (AMD EPYC), summing to 3 s.", "HSE06+SOC single point with band energies, 2 runs (3 atoms, 100 k-points, light settings): 48 s (bands at 28 k-points) and 49 s (bands at 20 k-points) on 16 vCPUs (AMD EPYC).", "BoltzTraP2, band interpolation and Boltzmann transport (3 atoms, 8 bands, 679 irreducible k-points): 61 s on 4 vCPUs (AMD EPYC).", "BoltzTraP2, band interpolation and search for valleys (3 atoms, 8 bands, 679 irreducible k-points): 46 s on 4 vCPUs (AMD EPYC).", "Together these used 53 vCPU-minutes."]}}